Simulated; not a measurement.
{"formula": "Ag2VO2(AsO4)", "space_group": "P-1", "property": "point defect", "of": {"defect": "interstitial O"}, "method": {"name": "HSE06 supercell at one k-point, with the atoms held where r²SCAN left them after a search in PBEsol, and corrected for its size", "program": "VASP 6.6.1, with our DFT code for the band gap and the permittivities, and pydefect 0.10.1 for the correction"}, "notes": ["Charges from +2 to −2 were calculated, in a supercell of 100 atoms whose images lie 9.8 Å apart. There, at one mean-value k-point, away from Γ, VASP relaxed 16 defect structures with PBEsol, and then, with r²SCAN, the best at each charge that the defect held. A relaxation stops, often at its first step in the second functional, once it is predicted to gain under 4 meV more in the first or 8 meV in the second, and that gain is counted. One that runs out of steps may have up to 50 meV left. The size correction (after Kumagai and Oba) uses a static permittivity of 9 to 27 by axis.", "VASP then ran HSE06 on six of the defect's structures and on the perfect cell, with the atoms held. Those are the states that were stable in r²SCAN or might become so, and the hybrid hasn't tested any other charge. The valence-band top is the perfect cell's highest level, moved by r²SCAN's step from its k-point to the true top, and the gap of 2.9 eV is HSE06's by our DFT code.", "Each charge's spin was chosen at a k-point that splits degenerate levels, and in PBEsol unless another came close there, so a higher one may be the true one. Only its likeliest places were calculated, so a lower one may have been missed. Only the nearest neighbours are listed, so longer bonds may be left out.", "In such a compound of V, HSE06's gap may be too wide as well as too narrow, and the levels' depths err with it.", "The remaining notes are on the crystal's structure and ground state.", "r²SCAN puts Cu's and Ag's filled d levels too high, so such a compound's gap is typically 0.8 to 1.5 eV too narrow, and can close."], "caution": "Some of these results are doubtful; see the notes after them.", "structure": {"cell": {"a": 6.424, "b": 6.376, "c": 7.098, "alpha": 92.69, "beta": 115.85, "gamma": 89.47}, "sites": [["Ag", "2i", 0.1098, 0.3851, 0.2106], ["Ag", "2i", 0.3136, 0.5956, 0.6514], ["V", "2i", 0.1196, 0.08, 0.7296], ["As", "2i", 0.3461, 0.8504, 0.1906], ["O", "2i", 0.0022, 0.7952, 0.4999], ["O", "2i", 0.1653, 0.9966, 0.2579], ["O", "2i", 0.2103, 0.2685, 0.9083], ["O", "2i", 0.2259, 0.8114, 0.926], ["O", "2i", 0.3963, 0.6191, 0.3075], ["O", "2i", 0.4075, 0.0053, 0.7201]], "relaxed_in": "r²SCAN", "starting_structure": "a calculated one from the Materials Project"}, "values": {"host_band_gap_eV": 2.91, "stable_charges": [1, 0, -2], "further_charges_may_be_stable": true, "transition_levels": [{"charges": "+1/0", "above_valence_band_eV": 0.52, "below_conduction_band_eV": 2.39}, {"charges": "0/-2", "above_valence_band_eV": 1.84, "below_conduction_band_eV": 1.06}]}, "ground_state": {"method": "r²SCAN", "program": "our DFT code", "energy_above_hull_meV_per_atom": 1, "magnetic_order": "none"}, "notes_on_the_results": {"notes": ["As the Fermi level rises through the gap, the defect's charge goes from +1 to 0, then −2. (+1/0) lies 0.52 eV above the valence-band top and 2.39 eV below the conduction-band bottom. (0/−2) lies 1.84 eV above the valence-band top and 1.06 eV below the conduction-band bottom. It takes more than one electron at once, but there the charge −1 lies 0.09 eV higher, so near that a negative U isn't shown.", "Counting from the valence-band top, the study from r²SCAN's energies, in the same gap, has (+1/0) at 0.91 eV; (0/−1) at 1.56 eV; (−1/−2) at 1.83 eV.", "At a charge of −2, it has 1 As at 1.74 Å and 2 Ag at 2.18 to 2.28 Å. At a charge of 0, it has 1 O at 1.45 Å. At a charge of +1, with one unpaired electron and 68% of the atoms' spin on two O and one Ag, it has 1 O at 1.39 Å.", "At a charge of +1, HSE06 leaves a force of 2.1 eV/Å, net of any in the perfect cell, on an atom, so that state might gain up to some tenths of an eV by relaxing.", "The remaining notes are on the crystal's structure and ground state.", "The crystal's relaxation moved far from the starting structure."], "on_the_method": {"known_error": "This sort of defect wasn't checked systematically, but donors' levels deeper than 0.1 eV were 0.3 eV from measured ones on average, and anion vacancies' 0.5 eV."}}, "run_times": {"this_property": ["Our DFT code, r²SCAN single point (20 atoms, 36 k-points): 11 s on 4 vCPUs (AMD EPYC).", "Our DFT code, HSE06 single point with band energies (20 atoms, 36 k-points, bands at 8 k-points): 3.4 min on 16 vCPUs (AMD EPYC).", "Our DFT code, r²SCAN single point with band energies (20 atoms, 72 k-points, bands at 4 k-points): 10 s on 16 vCPUs (AMD EPYC).", "Our DFT code, r²SCAN DFPT Γ-point phonons, permittivity and Born charges with their ground state (20 atoms, 72 k-points, further k-points of its own for the field's response): 2.2 min on 16 vCPUs (AMD EPYC).", "Our DFT code, r²SCAN DFPT Γ-point phonons with their ground state (20 atoms, 240 k-points): 4.2 min on 16 vCPUs (AMD EPYC).", "pydefect, finite-size charge corrections, 31 runs: 2 to 9 s each on 4 vCPUs (AMD EPYC), summing to 1.8 min.", "Its runs, timed or not, include those on the perfect crystal, and the semilocal search for the defect's structures."]}}